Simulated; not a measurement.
{"formula": "BiI3", "space_group": "R-3", "property": "point defect", "of": {"defect": "Mg on Bi's site"}, "method": {"name": "DD-RSH-CAM supercell at one k-point, with the atoms held where r²SCAN+rVV10 left them after a search in PBEsol, and corrected for its size", "program": "VASP 6.6.1, with our DFT code for the band gap and the permittivities, and pydefect 0.10.1 for the correction", "known_error": "Four deep acceptors' levels were 0.4 to 1.2 eV deeper than measured."}, "notes": ["Charges from +3 to −1 were calculated, in a supercell of 48 atoms whose images lie 13.5 Å apart. There, at one mean-value k-point, away from Γ, VASP relaxed 17 defect structures with PBEsol, and then, with r²SCAN+rVV10, the best at each charge that the defect held. A relaxation stops, often at its first step in the second functional, once it is predicted to gain under 4 meV more in the first or 8 meV in the second, and that gain is counted. One that runs out of steps may have up to 50 meV left. The size correction (after Kumagai and Oba) uses a static permittivity of 6.1 to 16.1 by axis.", "VASP then ran DD-RSH-CAM on four of the defect's structures and on the perfect cell, with the atoms held. Those are the states that were stable in r²SCAN or might become so, and the hybrid hasn't tested any other charge. The valence-band top is the perfect cell's highest level, moved by r²SCAN's step from its k-point to the true top, and the gap of 3.5 eV is DD-RSH-CAM's by our DFT code. These values leave out spin–orbit coupling, which narrows the ground state's gap by 1.22 eV. DD-RSH-CAM's share of exact exchange falls from 100% at short range to 16% at long range, which is the inverse of the crystal's electronic permittivity, and is half way between at 0.4 Å.", "This Mg has no valence electron left to give once the defect's charge is −1, so at +1 the further holes are on the host's atoms. Only the nearest neighbours are listed, so longer bonds may be left out.", "The remaining notes are on the crystal's structure and ground state.", "Without spin–orbit coupling, the gap in r²SCAN+rVV10 of a compound of Pb, Bi or Po can be far wider than the real one, as it is in PbTe and Bi₂Te₃.", "With spin–orbit coupling a gap in r²SCAN+rVV10 is usually too narrow, so it needn't be nearer the real one than the gap without."], "caution": "Some of these results are doubtful; see the notes after them.", "values": {"host_band_gap_eV": 3.51, "stable_charges": [1, -1], "further_charges_may_be_stable": true, "transition_levels": [{"charges": "+1/-1", "above_valence_band_eV": 0.68, "below_conduction_band_eV": 2.83}]}, "structure": {"cell": {"a": 7.55, "c": 20.871}, "sites": [["Bi", "6c", 0, 0, 0.1666], ["I", "18f", 0.0033, 0.3353, 0.9198]], "relaxed_in": "r²SCAN+rVV10", "starting_structure": "a measured one from the Crystallography Open Database"}, "ground_state": {"method": "r²SCAN+rVV10", "program": "our DFT code", "energy_above_hull_meV_per_atom": 0, "magnetic_order": "none"}, "notes_on_the_results": {"notes": ["As the Fermi level rises through the gap, the defect's charge goes from +1 to −1. (+1/−1) lies 0.68 eV above the valence-band top and 2.83 eV below the conduction-band bottom. It takes more than one electron at once, but there the charge 0 lies 0.01 eV higher, so near that a negative U isn't shown.", "Counting from the valence-band top, the study from r²SCAN+rVV10's energies, in HSE06's gap of 3.1 eV, has (0/−1) at 0.74 eV. That puts (0/−1) 2.34 eV below HSE06's conduction-band bottom. That study's energy at a charge of 0 isn't plain r²SCAN's, whose self-interaction tends to spread a carrier. The trapped hole's energy is taken from its orbital, as calculated in the same structure without that carrier.", "At a charge of −1, it has 6 I at 2.93 to 2.95 Å, where Bi had 6 I at 3.09 Å. At a charge of +1, it has 5 I at 2.77 to 3.27 Å, where Bi had 6 I at 3.09 Å (of which 1 I is now 3.52 Å away), and lies 0.7 Å off the site, and one I atom has moved 1.0 Å off its site, and two I have formed a bond of 2.73 Å.", "At a charge of +1, DD-RSH-CAM leaves a force of 0.8 eV/Å, net of any in the perfect cell, on an atom, so that state might gain up to some tenths of an eV by relaxing. With self-interaction taken out, the study in r²SCAN traps a hole 0.74 eV from the valence-band top, at a charge of 0. Methods can differ by half an eV or more on such a carrier, even on one structure.", "No starting structure put a second hole into the first one's distortion, so a state with two may lie lower than any here, which would deepen its level or add one."]}, "run_times": {"this_property": ["Our DFT code, r²SCAN DFPT permittivity and Born charges with their ground state (8 atoms, 4×4×4 k-mesh, further k-points of its own for the field's response): 15 s on 16 vCPUs (AMD EPYC).", "Our DFT code, RPA@r²SCAN dielectric matrix at one q-point with its ground state (8 atoms, 1 k-point, 1,433 empty bands, 150 eV screening cutoff): 15 s on 16 vCPUs (AMD EPYC).", "Our DFT code, DD-RSH-CAM single point (8 atoms, 3×3×3 k-mesh): 24 s on 16 vCPUs (AMD EPYC).", "Our DFT code, DD-RSH-CAM's screened stand-in single point with band energies (8 atoms, 3×3×3 k-mesh, bands at 4 k-points): 97 s on 16 vCPUs (Intel Xeon).", "Our DFT code, r²SCAN single point, 2 runs (8 atoms): 5 s (3×3×3 k-mesh) and 10 s (5×5×5 k-mesh) on 4 vCPUs (AMD EPYC).", "Our DFT code, r²SCAN single point with band energies, 3 runs (8 atoms, 3×3×3 k-mesh): from 9 s (bands at 25 k-points) to 12 s (bands at 52 k-points) on 4 vCPUs (AMD EPYC), summing to 32 s.", "Our DFT code, HSE06 single point with band energies (8 atoms, 3×3×3 k-mesh, bands at 4 k-points): 55 s on 16 vCPUs (AMD EPYC).", "Our DFT code, r²SCAN single point with band energies (8 atoms, 4×4×4 k-mesh, bands at 4 k-points): 13 s on 4 vCPUs (AMD EPYC).", "Our DFT code, r²SCAN DFPT Γ-point phonons, permittivity and Born charges with their ground state (8 atoms, 4×4×4 k-mesh, further k-points of its own for the field's response): 80 s on 4 vCPUs (AMD EPYC 9R45).", "pydefect, finite-size charge corrections, 26 runs: 2 to 3 s each on 4 vCPUs, summing to 56 s.", "Its runs, timed or not, include those on the perfect crystal, and the semilocal search for the defect's structures."]}}